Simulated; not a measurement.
{"formula": "HgIn4P4S", "space_group": "R3m", "property": "large polarons", "method": {"name": "r²SCAN+rVV10, by Fröhlich's model and Feynman's solution of it, from the band masses, the Born charges and the vibrations at Γ, with the response to a field in r²SCAN", "program": "dft", "known_error": "In our tests on six simple semiconductors and halides, the electrons' coupling lay within 20% of the value that follows from measurements in five (listed by Devreese, arXiv:cond-mat/0004497) and was half of it in CuCl (whose measured phonon we took from memory), and holes, edges of d or f bands and compounds of Pb, Bi or Po weren't tested."}, "notes": ["Spin–orbit coupling is left out. Where an edge is made of the levels of Hg or In, other than s levels, it can change that carrier's mass severalfold, and the other values change with the mass.", "Masses are in electron masses, at the polar phonons' energy from each band edge, and α is the Fröhlich coupling. The model leaves out short-range forces, which can trap a carrier whatever its α.", "The remaining notes are on the crystal's structure and ground state.", "Without spin–orbit coupling, a narrow gap in r²SCAN+rVV10 of a compound of Sb, Te, Hg or Tl can be too wide as well as too narrow."], "caution": "Some of these results are doubtful; see the notes after them.", "values": {"electron_frohlich_coupling": null, "electron_polaron_binding_meV": null, "electron_polaron_mass_m_e": null, "hole_frohlich_coupling": null, "hole_polaron_binding_meV": null, "hole_polaron_mass_m_e": null, "mean_longitudinal_polar_phonon_meV": null}, "structure": {"cell": {"a": 4.158, "c": 51.099}, "sites": [["Hg", "3a", 0, 0, 0], ["In", "3a", 0, 0, 0.1974], ["In", "3a", 0, 0, 0.3976], ["In", "3a", 0, 0, 0.5969], ["In", "3a", 0, 0, 0.7975], ["P", "3a", 0, 0, 0.0481], ["P", "3a", 0, 0, 0.2474], ["P", "3a", 0, 0, 0.4477], ["P", "3a", 0, 0, 0.8475], ["S", "3a", 0, 0, 0.6455]], "relaxed_in": "r²SCAN+rVV10", "starting_structure": "a calculated one, made by putting other elements into a structure from the Materials Project or the Crystallography Open Database and relaxing it with the learned potential PET-OMat"}, "ground_state": {"method": "r²SCAN+rVV10", "program": "dft", "energy_above_hull_meV_per_atom": 26, "magnetic_order": "none"}, "notes_on_the_results": {"notes": ["A polar vibration is so soft that the coupling depends on small errors in the forces. The lowest polar one lies at 22 cm⁻¹, and its kinetic energy is 69% Hg and 22% In. Adding (2.5 meV)² to the square of each vibration's energy changes the coupling by more than our limit of 8%.", "ε∞ is 9.48 and ε₀ is 14.4, and 1/ε∞ − 1/ε₀, as a mean over directions, is 0.0361. The longitudinal polar modes that screen most lie between 3 and 42 meV. One mean stands for them only roughly. Of all this, only ε∞ counts as a value.", "Electrons, at Γ: the conductivity mass is 0.074, and α uses ⟨√m⟩² = 0.074. Summed over the polar modes, α is 0.26, and with a mean phonon of 24 meV the length √(ħ/2mω) is 46.9 Å. The polaron is bound by 6.2 meV, and its mass is 0.077. None of these numbers for the electrons counts as a value, since they rest on that soft vibration.", "Holes, at Γ: the conductivity mass is 0.43, and α uses ⟨√m⟩² = 0.43, over 2 bands. Summed over the polar modes, α is 0.61, and with a mean phonon of 24 meV the length √(ħ/2mω) is 19.0 Å. The polaron is bound by 15.0 meV, and its mass is 0.49. With the band's anisotropy, the coupling is taken to add to the polaron's mass as α = 0.71 would in a round band. By direction and band, the masses run from about 0.067 to 2.5 or more, so one mass stands for them only roughly. None of these numbers for the holes counts as a value, since they rest on that soft vibration.", "With so narrow a calculated gap, ε∞ and a light band's mass can be far off, and the polarons' values with them."]}, "run_times": {"this_property": ["r²SCAN+rVV10 finite-difference Γ-point phonons with their ground state (10 atoms, 196 k-points): 78 s on 16 vCPUs (AMD EPYC).", "r²SCAN DFPT permittivity and Born charges with their ground state (10 atoms, 196 k-points, further k-points of its own for the field's response): 1.8 min on 16 vCPUs (AMD EPYC).", "r²SCAN+rVV10 single point with band energies (10 atoms, 121 k-points, bands at 56 k-points): 7 s on 16 vCPUs (AMD EPYC).", "Together these used 51 vCPU-minutes."]}}